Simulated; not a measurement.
{"formula": "Li4ZnSeO6", "space_group": "C2", "property": "electric field gradients and quadrupole couplings", "method": {"name": "r²SCAN", "program": "dft", "known_error": "In our tests on 74 crystals, 83 quadrupole couplings of various elements lay typically 10% from the measured ones, and within 25% four times in five, though small ones can be far off."}, "notes": ["The gradients are for atoms at rest. Vzz is the tensor's principal value of largest size. A coupling is the size of eQVzz/h, for the isotope's tabulated quadrupole moment Q (Stone, IAEA, INDC(NDS)-0833, 2021). A site's number counts its element's sites in the structure's order.", "The remaining notes are on the crystal's structure and ground state.", "The gap in r²SCAN is typically 20 to 30% too narrow, by our tests."], "structure": {"cell": {"a": 5.08, "b": 8.76, "c": 5.024, "beta": 110.42}, "sites": [["Li", "2a", 0, 0, 0], ["Li", "2a", 0, 0.3151, 0], ["Li", "2a", 0, 0.6649, 0], ["Li", "2b", 0, 0.8277, 0.5], ["Zn", "2b", 0, 0.4929, 0.5], ["Se", "2b", 0, 0.1599, 0.5], ["O", "4c", 0.2192, 0.1596, 0.2844], ["O", "4c", 0.2184, 0.3075, 0.729], ["O", "4c", 0.2225, 0.0152, 0.7289]], "relaxed_in": "r²SCAN", "starting_structure": "a calculated one from the Open Quantum Materials Database"}, "values": {"sites": {"Li1": {"Vzz_1e21_V_per_m2": -0.117, "asymmetry": 0.24, "isotope": "7Li", "quadrupole_coupling_size_MHz": 0.113, "highest_NQR_line_MHz": 0.057}, "Li2": {"Vzz_1e21_V_per_m2": -0.123, "asymmetry": 0.36, "isotope": "7Li", "quadrupole_coupling_size_MHz": 0.119, "highest_NQR_line_MHz": 0.061}, "Li3": {"Vzz_1e21_V_per_m2": 0.25, "asymmetry": 0.33, "isotope": "7Li", "quadrupole_coupling_size_MHz": 0.238, "highest_NQR_line_MHz": 0.121}, "Li4": {"Vzz_1e21_V_per_m2": 0.049, "asymmetry": 0.57, "isotope": "7Li", "quadrupole_coupling_size_MHz": 0.047, "highest_NQR_line_MHz": 0.025}, "Zn": {"Vzz_1e21_V_per_m2": 3.16, "asymmetry": 0.44, "Vzz_axis": "at 70° to its shortest bond (to O)", "isotope": "67Zn", "quadrupole_coupling_size_MHz": 9.33, "highest_NQR_line_MHz": 2.7}, "Se": {"Vzz_1e21_V_per_m2": -1.0, "asymmetry": 0.51}, "O1": {"Vzz_1e21_V_per_m2": 14.6, "asymmetry": 0.28, "isotope": "17O", "quadrupole_coupling_size_MHz": 9.05, "highest_NQR_line_MHz": 2.68}, "O2": {"Vzz_1e21_V_per_m2": 14.2, "asymmetry": 0.28, "isotope": "17O", "quadrupole_coupling_size_MHz": 8.77, "highest_NQR_line_MHz": 2.59}, "O3": {"Vzz_1e21_V_per_m2": 14.4, "asymmetry": 0.24, "isotope": "17O", "quadrupole_coupling_size_MHz": 8.94, "highest_NQR_line_MHz": 2.65}}}, "ground_state": {"method": "r²SCAN", "program": "dft", "energy_above_hull_meV_per_atom": 22, "magnetic_order": "none"}, "run_times": {"this_property": ["r²SCAN single point with electric field gradients (12 atoms, 360 k-points): 30 s on 4 vCPUs (Intel Xeon)."]}}